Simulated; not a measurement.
{"formula": "CuPdPtS4", "space_group": "Imma", "property": "band gap", "method": {"name": "HSE06, without phonons or spin–orbit coupling", "program": "dft", "known_error": "We have no test on such magnets, and in our tests on 44 magnetic insulators of 3d metals HSE06 missed the measured gap by 0.7 eV on average."}, "notes": ["Whether the gap is direct is judged in the zone of the magnetic cell, which is twice as large as the crystal's primitive cell and folds its bands.", "HSE06 with spin–orbit coupling isn't set up here for magnets.", "Spin–orbit coupling, which is left out, may change this gap."], "caution": "Some of these results are doubtful; see the notes after them.", "values": {"band_gap_eV": 0.26, "gap_type": "indirect", "least_direct_gap_eV": 0.55, "band_gap_with_spin_orbit_eV": null, "sizes_of_the_largest_moments_within_atomic_spheres_μB": {"Pd": 0.41, "S": 0.13}}, "structure": {"cell": {"a": 6.851, "b": 7.045, "c": 10.285}, "sites": [["Cu", "4e", 0, 0.25, 0.6436], ["Pd", "4c", 0.25, 0.25, 0.25], ["Pt", "4a", 0, 0, 0], ["S", "8h", 0, 0.0163, 0.2315], ["S", "8i", 0.237, 0.25, -0.0008]], "relaxed_in": "r²SCAN", "starting_structure": "a calculated one from the Alexandria database"}, "ground_state": {"method": "r²SCAN", "program": "dft", "energy_above_hull_meV_per_atom": 32, "band_gap_eV": 0.0, "band_gap_with_spin_orbit_eV": 0.0, "magnetic_order": "antiferromagnetic"}, "notes_on_the_results": {"notes": ["HSE06 can hold up moments and open a false gap in a compound of a 4d or 5d metal that is really a metal, as many ruthenates and molybdates are.", "The remaining notes are on the crystal's structure and ground state.", "Only some starts reach its moments, and DFT often gives such a metal moments that the real one lacks, so this one's may not be real.", "Against the structure on which the magnetic orders were first compared, the lowest one's relaxation strains the crystal by up to 1.4% and shifts atoms by up to 0.04 Å."]}, "run_times": {"this_property": ["HSE06 single point with band energies, 5 runs (28 atoms, 32 k-points, spin-polarised): from 2.1 min (bands at 7 k-points) to 2.6 min (bands at 6 k-points) on 32 vCPUs (AMD EPYC), summing to 12 min.", "PBEsol+U single point, 6 runs (28 atoms, 8 k-points, spin-polarised): 15 to 26 s each on 4 vCPUs (AMD EPYC), summing to 2.1 min.", "PBEsol+U search for the lowest filling of the orbitals (28 atoms, 8 k-points, spin-polarised, light settings): 30 s on 4 vCPUs (AMD EPYC).", "Together these used 6.4 vCPU-hours."]}}